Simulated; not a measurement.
{"formula": "BaRu4Ge4", "space_group": "I4/m", "property": "Mössbauer parameters", "of": {"nucleus": "99Ru"}, "method": {"name": "r²SCAN", "program": "dft", "known_error": "In our tests its isomer shifts missed 11 measured ones by 0.06 mm/s on average, of a range of 1.9."}, "notes": ["The parameters are for atoms at rest. Velocities are for the γ ray of 89.4 keV. The coupling is eQVzz, for the excited level's tabulated quadrupole moment Q of +231 mb (Stone, IAEA, INDC(NDS)-0833, 2021).", "The isomer shift is against Ru metal, from the density at the nucleus by a straight line that is fitted to the measured shifts of 11 sites. Four of those are complex ions, which we calculated in salts of our own choice. We haven't compared this nucleus's calculated couplings with measured ones."], "structure": {"cell": {"a": 8.675, "c": 4.398}, "sites": [["Ba", "2a", 0, 0, 0], ["Ru", "8h", 0.1183, 0.4007, 0], ["Ge", "8h", 0.2187, 0.6607, 0]], "relaxed_in": "r²SCAN", "starting_structure": "a calculated one from the Alexandria database"}, "values": {"sites": {"Ru": {"isomer_shift_mm_per_s": -0.42, "quadrupole_coupling_mm_per_s": 0.45, "Vzz_1e21_V_per_m2": 5.82, "asymmetry": 0.12, "Vzz_axis": "at right angles to c"}}}, "ground_state": {"method": "r²SCAN", "program": "dft", "energy_above_hull_meV_per_atom": 78, "magnetic_order": "none"}, "notes_on_the_results": {"notes": ["By Löwdin's projections, Ru's d orbitals hold 7.44 electrons, and dxy + dx²−y² − (dxz + dyz)/2 − dz² is −0.01, with z along the axis of Vzz. These counts move charge from anions to cations, so they compare only between sites with like neighbours, and to about 0.03 electron. A positive imbalance makes Vzz more positive, but uneven p orbitals, which aren't counted, often outweigh it."]}, "run_times": {"this_property": ["r²SCAN single point with electric field gradients, 2 runs (9 atoms): 10 s (1,215 k-points) and 31 s (2,560 k-points) on 16 vCPUs (Intel Xeon).", "r²SCAN single point (9 atoms, 648 k-points): 52 s on 4 vCPUs (Intel Xeon).", "Together these used 14 vCPU-minutes."]}}